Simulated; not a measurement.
{"formula": "Ba2TiSi2O8", "space_group": "P4bm", "property": "core-level binding energy in X-ray photoemission", "of": {"line": "Ba 3d5/2"}, "method": {"name": "HSE06 without the valence electrons' spin–orbit coupling, with a core electron taken out of one atom in a supercell of 52 atoms, and the valence electrons relaxed (ΔSCF)", "program": "dft", "known_error": "In our tests without moments, this calculation in HSE06 put 15 measured lines of elements past Ti too low by 0.4 to 2.8 eV, and in our runs it put the 3d lines of Ba and Cs about 5 eV below estimates that add r²SCAN's shift to the metal's measured line, so only differences between one element's crystals should be set against measurements."}, "notes": ["The hole leaves the supercell charged. The DFT code adds 0.72 eV for its periodic images, with the electrons' permittivity of 3.1 to 3.2 that it gives in r²SCAN.", "Counted from the valence band's top, an energy tells as much of that top as of the atom's charge, and a spectrum that is counted from the Fermi level would lie higher.", "The energies are the calculation's own, with no measured line to set their scale. In the supercell, the DFT code's search for a lower state of the electrons was off. Satellites, vibrations and surfaces are left out.", "The remaining notes are on the crystal's structure and ground state.", "In a wide-gap oxide of Ti, V, Nb, Ta, Mo or W, the gap in r²SCAN is typically 0 to 15% below the measured edge of absorption, by our tests."], "structure": {"cell": {"a": 8.552, "c": 5.214}, "sites": [["Ba", "4c", 0.1731, 0.6731, 0], ["Ti", "2a", 0, 0, 0.4596], ["Si", "4c", 0.3719, 0.8719, 0.4831], ["O", "2a", 0, 0, 0.7833], ["O", "2b", 0.5, 0, 0.3673], ["O", "4c", 0.3736, 0.8736, 0.7884], ["O", "8d", 0.0772, 0.2073, 0.3518]], "relaxed_in": "r²SCAN", "starting_structure": "a measured one from the Crystallography Open Database"}, "values": {"binding_energy_from_the_valence_band_top_eV": 773.11, "counted_from": "the valence band's top"}, "ground_state": {"method": "r²SCAN", "program": "dft", "energy_above_hull_meV_per_atom": 0, "magnetic_order": "none"}, "notes_on_the_results": {"notes": ["The same calculation in plain r²SCAN gives 776.80 eV. Part of that difference is the core's own, and alike in all of the element's crystals."]}, "run_times": {"this_property": ["HSE06 single point (26 atoms, 16 k-points): 25 s on 16 vCPUs (AMD EPYC).", "r²SCAN DFPT permittivity and Born charges with their ground state (26 atoms, 24 k-points, further k-points of its own for the field's response): 20 s on 16 vCPUs (AMD EPYC).", "pydefect, image-charge correction: 2 s on 4 vCPUs (Intel Xeon).", "HSE06 ΔSCF core-level binding energy from a ground state and a spin-polarised core-hole run (52 atoms, 2×2×2 k-mesh): 9.6 min on 32 vCPUs (Intel Xeon).", "r²SCAN single point (26 atoms, 16 k-points): 11 s on 4 vCPUs (AMD EPYC).", "r²SCAN ΔSCF core-level binding energy from a ground state and a spin-polarised core-hole run (52 atoms, 2×2×2 k-mesh): 34 s on 16 vCPUs (AMD EPYC).", "Together these used 5.5 vCPU-hours."]}}